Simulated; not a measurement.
{"formula": "Sr2AlNbO6", "space_group": "Fm-3m", "property": "Raman spectrum", "method": {"name": "harmonic modes at Γ, from force constants, Born charges and Raman tensors by perturbation theory in r²SCAN, with Placzek's formula for a powder's areas at 532 nm and 300 K, off resonance", "program": "The DFT code, with our own scripts for the modes, their symmetries and their areas", "known_error": "In our tests on 40 insulators, half of 110 measured Raman lines were met within 1.4%, and nine in ten within 7%; the line of largest area was the one that is measured strongest in 8 of 10 crystals (whose spectra we took from memory), and no efficiency was set against a measured one."}, "notes": ["Strongest means of largest area. Widths aren't calculated, and a narrow line may stand taller.", "Only a few kinds of bond are examined in naming a mode's motion, so it may also stretch others.", "The remaining notes are on the crystal's structure and ground state.", "In a wide-gap oxide of Ti, V, Nb, Ta, Mo or W, the gap in r²SCAN is typically 0 to 15% below the measured edge of absorption, by our tests."], "structure": {"cell": {"a": 7.788}, "sites": [["Sr", "8c", 0.25, 0.25, 0.25], ["Al", "4a", 0, 0, 0], ["Nb", "4b", 0.5, 0.5, 0.5], ["O", "24e", 0.2455, 0, 0]], "relaxed_in": "r²SCAN", "starting_structure": "a calculated one from the Materials Cloud three-dimensional crystals database, as copied in the data set Massive Atomic Diversity"}, "values": {"lines_allowed_by_symmetry": 4, "strongest_line_cm-1": 849, "strongest_line_percent_of_area": 51, "strongest_line_efficiency_1e-9_per_cm_per_sr": 290, "total_efficiency_1e-9_per_cm_per_sr": 570, "lines": [{"frequency_cm-1": 142, "symmetry": "T2g", "area_percent_of_strongest": 23, "kinetic_energy_and_motion": "Sr 100%"}, {"frequency_cm-1": 463, "symmetry": "T2g", "area_percent_of_strongest": 57, "kinetic_energy_and_motion": "O 100%"}, {"frequency_cm-1": 551, "symmetry": "Eg", "area_percent_of_strongest": 15, "kinetic_energy_and_motion": "O 100%; stretches Nb–O and Al–O"}, {"frequency_cm-1": 849, "symmetry": "A1g", "area_percent_of_strongest": 100, "kinetic_energy_and_motion": "O 100%; stretches Nb–O and Al–O"}], "optical_modes_by_where_symmetry_allows_them": {"Raman": "A1g + Eg + 2T2g", "infrared": "4T1u", "neither Raman nor infrared": "T1g + T2u"}, "mean_electronic_permittivity": 4.24}, "ground_state": {"method": "r²SCAN", "program": "dft", "energy_above_hull_meV_per_atom": 0, "magnetic_order": "none"}, "notes_on_the_results": {"notes": ["In the vibration at 849 cm⁻¹, with the largest move of an atom taken as 0.1 Å, the first-order changes of length include +0.10 Å for Al–O (1.91 Å long) and −0.10 Å for Nb–O (1.98 Å long).", "A separate calculation of its harmonic spectrum, by frozen waves, found no imaginary mode at its own wavevectors."]}, "run_times": {"this_property": ["r²SCAN DFPT Γ-point phonons, permittivity and Born charges with their ground state (10 atoms, 4×4×4 k-mesh, further k-points of its own for the field's response): 24 s on 4 vCPUs (AMD EPYC).", "r²SCAN DFPT Raman tensors and χ⁽²⁾ with their ground state (10 atoms, 3×3×3 k-mesh, 4×4×4 k-mesh for the density and further k-points of its own for the field's response): 14 s on 16 vCPUs (AMD EPYC).", "Together these used 5.3 vCPU-minutes."]}}